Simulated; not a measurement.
{"formula": "Rb4Au6S5", "space_group": "P-62c", "property": "effective masses", "method": {"name": "r²SCAN+rVV10 without spin–orbit coupling or phonons, as the bare bands' conductivity masses, averaged over each edge's carriers at 300 K", "program": "The DFT code and BoltzTraP2 26.3.1", "known_error": "We have no test on bands as narrow as its holes', whose masses depend strongly on the functional, and whose real carriers often hop as small polarons, while in our tests the electrons' masses of 12 semiconductors were 8% off HSE06's."}, "notes": ["A carrier's mass is the harmonic mean over directions.", "The distance to the next band is the least at one k-point, among the states within 0.1 eV of the edge.", "Spin–orbit coupling on its heavy atoms can change the masses markedly.", "Spin–orbit coupling splits a degenerate valence top, and can make the holes' density-of-states mass lighter.", "The remaining notes are on the crystal's structure and ground state.", "The gap in r²SCAN+rVV10 is typically 20 to 30% too narrow, by our tests.", "With spin–orbit coupling a gap in r²SCAN+rVV10 is usually too narrow, so it needn't be nearer the real one than the gap without."], "caution": "The crystal's structure or ground state is in some doubt; see the notes after the results.", "values": {"electron_mass_mₑ": 0.33, "electron_masses_by_direction_mₑ": {"in the ab plane": 0.46, "along c": 0.21}, "electron_density_of_states_mass_mₑ": 0.35, "effective_density_of_conduction_states_at_300_K_per_cm3": 5.2e+18, "conduction_bottom_at": "Γ", "distance_to_the_next_conduction_band_eV": 1.32, "hole_mass_mₑ": 3.9, "hole_masses_by_direction_mₑ": {"in the ab plane": 3.8, "along c": 3.9}, "hole_density_of_states_mass_mₑ": 6.3, "effective_density_of_valence_states_at_300_K_per_cm3": 4e+20, "valence_top_at": "Γ", "distance_to_the_next_valence_band_eV": 0.0}, "structure": {"cell": {"a": 9.891, "c": 9.851}, "sites": [["Rb", "2a", 0, 0, 0], ["Rb", "6h", 0.0676, 0.4199, 0.25], ["Au", "12i", 0.1659, 0.7148, 0.5874], ["S", "4f", "1/3", "2/3", 0.0435], ["S", "6h", 0.2615, 0.2301, 0.25]], "relaxed_in": "r²SCAN+rVV10", "starting_structure": "a measured one from the Crystallography Open Database"}, "ground_state": {"method": "r²SCAN+rVV10", "program": "dft", "energy_above_hull_meV_per_atom": 0, "magnetic_order": "none"}, "notes_on_the_results": {"notes": ["Two bands meet at the valence top, to within 5 meV.", "The remaining notes are on the crystal's structure and ground state.", "Learned potentials relaxed some other structures of this formula and put them higher, and DFT didn't calculate them, so one may still be lower.", "The ground state's band edges weren't searched for again with spin–orbit coupling, so its gap with that may be too wide."]}, "run_times": {"this_property": ["r²SCAN+rVV10 single point with band energies, 6 runs (30 atoms, 3×3×3 k-mesh): from 22 s (bands at 15 k-points) to 6.2 min (bands at 320 k-points) on 16 vCPUs (AMD EPYC), summing to 16 min.", "r²SCAN+rVV10 single point with band energies (30 atoms, 3×3×3 k-mesh, bands at 1 k-point): 36 s on 4 vCPUs (AMD EPYC).", "BoltzTraP2, band interpolation and Boltzmann transport (30 atoms, 9 bands, 164 irreducible k-points): 10 s on 4 vCPUs (AMD EPYC).", "Together these used 4.3 vCPU-hours."]}}